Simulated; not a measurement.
{"formula": "SrMoN3", "space_group": "P1", "property": "point defect", "of": {"defect": "N vacancy", "site": ["N", "1a", 0.6517, 0.3822, 0.6819]}, "method": {"name": "r²SCAN supercell at one k-point, searched from several starting structures in PBEsol, corrected for its size, and set against HSE06's band edges", "program": "VASP 6.6.1, with our DFT code for the band edges and the permittivity, and pydefect 0.10.1 for the correction", "known_error": "Seven anion vacancies' levels were 0.6 eV from measured ones on average; formation energies were 0.5 eV off for Schottky and Frenkel pairs, nearly all in halides, and a like calculation of neutral oxygen vacancies was 0.8 eV off."}, "caution": "Some of these results are doubtful; see the notes after them.", "structure": {"cell": {"a": 3.665, "b": 6.319, "c": 6.616, "alpha": 109.94, "beta": 96.42, "gamma": 90.7}, "sites": [["Sr", "1a", 0, 0, 0], ["Sr", "1a", 0.0637, 0.5366, 0.4672], ["Mo", "1a", 0.4763, 0.5125, 0.984], ["Mo", "1a", 0.5392, 0.037, 0.4802], ["N", "1a", 0.0642, 0.1056, 0.4229], ["N", "1a", 0.5127, 0.337, 0.1422], ["N", "1a", 0.5221, 0.8096, 0.1673], ["N", "1a", 0.5531, 0.8701, 0.6455], ["N", "1a", 0.6517, 0.3822, 0.6819], ["N", "1a", 0.9462, 0.4907, 0.8427]], "relaxed_in": "r²SCAN", "starting_structure": "a calculated one from the Alexandria database"}, "values": {"host_band_gap_eV": 1.42, "stable_charges": [2, 1, 0], "further_charges_may_be_stable": true, "transition_levels": [{"charges": "+2/+1", "above_valence_band_eV": 0.28, "below_conduction_band_eV": 1.15}, {"charges": "+1/0", "above_valence_band_eV": null, "below_conduction_band_eV": null}], "formation_energy_with_fermi_level_at_valence_band_top_eV": {"+2": -1.65, "+1": -1.37, "0": null}, "formation_energy_with_fermi_level_in_mid_gap_eV": -0.66, "growth_for_these_energies": {"chemical_potentials_from_elements_at_0_K_eV": {"N": 0.0}, "in_equilibrium_with": ["the phases into which the crystal would decompose, in its place"]}, "unpaired_electrons": {"+2": 1, "+1": 0}}, "ground_state": {"method": "r²SCAN", "program": "our DFT code", "energy_above_hull_meV_per_atom": 54, "magnetic_order": "none"}, "notes_on_the_results": {"notes": ["Charges from +3 to −1 were calculated, in a supercell of 60 atoms whose images lie 9.7 Å apart. There, at one mean-value k-point, away from Γ, VASP relaxed nine defect structures with PBEsol, and then, with r²SCAN, the best at each charge that the defect held. A relaxation stops, often at its first step in the second functional, once it is predicted to gain under 4 meV more in the first or 8 meV in the second, and that gain is counted. One that runs out of steps may have up to 50 meV left. The size correction (after Kumagai and Oba) uses a static permittivity of 13 to 22 by axis. Of three sites it is on the one that is lowest at a charge of +1, by 1.47 and 2.13 eV in PBEsol. Its other charges were started only there, and on another site its levels may differ. Of the six sites that N has, only three were calculated.", "Aligned by the mean electrostatic potential, HSE06's valence-band top lies 0.44 eV below r²SCAN's, and its conduction-band bottom 0.15 eV above r²SCAN's, whose gap is 0.84 eV with the supercell's settings. Unless it is said below, a deep level stays put while those edges move, so its depth changes by that edge's shift.", "The level (+1/0) isn't settled: at a charge of 0, the search for a trapped electron found only one that is spread over many atoms, whose depth this method can't give. It isn't known whether the defect can turn negative.", "At a charge of +1, its nearest N (at first 1.41 Å away) moves about 0.05 Å outwards. At a charge of +2, with one unpaired electron and 63% of the atoms' spin on two N, its nearest N (at first 1.41 Å away) moves about 0.05 Å outwards.", "By these energies the crystal can't form from N₂ at 1000 K and 1 bar (−1.03 eV for N), so, of the growths that its competing phases allow, the one that needs the least of that gas is taken, whether or not it is the best. These energies put the crystal 53 meV per atom above its competing phases of other formulas, so it is taken as level with them, which narrows the chemical potentials' range or fixes them.", "At a charge of +2 the defect can capture an electron from the conduction-band bottom, which frees 1.15 eV. Its luminescence isn't settled, since the defect has no clear centre, which the size correction needs for a change of charge with the atoms held, so these numbers are only for information. The atoms then move, by 2.1 amu^½ Å in mass-weighted distance, and give 0.68 eV to phonons, so the emission peaks at 0.47 eV. Of that relaxation, 0.30 eV is the correction for the cell's size, mostly for the ions' polarisation beyond it. The motion and its forces are only those within the cell. By the forces that set off that motion, the phonons' mean energy is 68 meV, and so the Huang–Rhys factor is 10. That makes the band 0.51 eV wide at half its height in the cold, and 0.54 eV at 300 K. The two states' parabolas cross 0.08 eV up, which is the classical barrier to capture without light. Any error in HSE06's gap passes into these energies. Stiff modes rule the phonons' mean energy, so the Huang–Rhys factor is a lower bound. By these energies so much of what the capture frees goes to phonons that it would hardly give light, so its peak and width are only for information. In our tests in GaN, this method's emission peaks were 0.15 to 0.9 eV too low.", "That near the valence-band top, and at so high a charge, (+2/+1) may not lie in the gap at all, given the error of the correction for the cell's size.", "Where this defect's charge is +2, an atom has left its site, or a carrier lies some way off, so the defect has no clear centre. The size correction's point charge is then put at whichever of several places, among the defect's parts, makes the correction largest. One point charge describes so extended a defect only roughly, so that energy and its levels are less sure.", "These further numbers aren't settled. A state at a charge of 0 isn't counted, since a carrier might trap itself more deeply. If it is counted, then by r²SCAN's own states, at +2, +1, 0 and −1, (+1/0) lies 0.38 eV below the conduction-band bottom.", "These numbers aren't settled, and are only for information. With the Fermi level at the valence-band top, the formation energy came out at 0.01 eV or less at a charge of 0. A bound isn't a run's energy, but that of the next charge with a weakly bound carrier added.", "With the Fermi level less than 1.37 eV above the valence-band top its energy is below zero, so it would form until it had pushed the Fermi level back. No growth is in equilibrium with so unstable a crystal. Its own atoms' chemical potentials are on average 0.05 eV higher than those that are used, and one element's may be many times that, which would shift the formation energies, but not the levels.", "The level (+2/+1) lies inside r²SCAN's own valence band, and would leave the gap if it moved with that edge to HSE06's. By this method, the last hole at a charge of +2 is bound hardly more deeply, if at all, than one that traps itself in the perfect crystal, which gains perhaps 0.24 eV with its self-interaction avoided. So it may belong or pass to the host, and that charge may not be stable.", "The remaining notes are on the crystal's structure and ground state.", "Learned potentials relaxed some other structures of this formula and put them higher, and DFT didn't calculate them, so one may still be lower.", "At its size, the gap in r²SCAN is typically 20 to 40% too narrow, by our tests, and can be under half the real one."]}, "run_times": {"this_property": ["Our DFT code, r²SCAN single point (10 atoms, 60 k-points): 8 s on 4 vCPUs (AMD EPYC).", "Our DFT code, HSE06 single point with band energies (10 atoms, 128 k-points, bands at 4 k-points): 2.5 min on 16 vCPUs (AMD EPYC).", "Our DFT code, r²SCAN single point with band energies (10 atoms, 128 k-points, bands at 4 k-points): 14 s on 4 vCPUs (AMD EPYC).", "Our DFT code, r²SCAN DFPT Γ-point phonons, permittivity and Born charges with their ground state (10 atoms, 180 k-points, further k-points of its own for the field's response): 71 s on 16 vCPUs (AMD EPYC).", "pydefect, finite-size charge corrections, 12 runs: 2 to 3 s each on 4 vCPUs, summing to 33 s.", "Its runs, timed or not, include those on the perfect crystal, and any on an element, but not those behind its hull of competing phases."]}}